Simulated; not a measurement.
{"formula": "BiCuSe2", "space_group": "Pnma", "property": "effective masses", "method": {"name": "r²SCAN+rVV10 without spin–orbit coupling or phonons, as the bare bands' conductivity masses, averaged over each edge's carriers at 300 K", "program": "The DFT code and BoltzTraP2 26.3.1", "known_error": "Without spin–orbit coupling, masses in compounds of Tl, Pb, Bi, Po or At can be far off, and in our tests on two lead chalcogenides were about four times the measured ones or more."}, "notes": ["A carrier's mass is the harmonic mean over directions.", "The distance to the next band is the least at one k-point, among the states within 0.1 eV of the edge.", "Spin–orbit coupling on its heavy atoms can change the masses markedly.", "Spin–orbit coupling splits a degenerate valence top, and can make the holes' density-of-states mass lighter.", "Coordinates of k are in the reciprocal axes of the conventional cell.", "The remaining notes are on the crystal's structure and ground state.", "The ground state's band edges weren't searched for again with spin–orbit coupling, so its gap with that may be too wide. The ground state's two gaps alone don't show whether spin–orbit coupling has inverted the bands.", "r²SCAN+rVV10 puts Cu's and Ag's filled d levels too high, so such a compound's gap is typically 0.6 to 1.1 eV too narrow, and can close.", "With spin–orbit coupling a gap in r²SCAN+rVV10 is usually too narrow, unless the bands are inverted, so it needn't be nearer the real one than the gap without."], "caution": "The crystal's structure or ground state is in some doubt; see the notes after the results.", "structure": {"cell": {"a": 6.484, "b": 4.082, "c": 14.851}, "sites": [["Bi", "4c", 0.2299, 0.25, 0.0572], ["Cu", "4c", 0.2485, 0.25, 0.8289], ["Se", "4c", 0.1347, 0.25, 0.4002], ["Se", "4c", 0.3812, 0.25, 0.6774]], "relaxed_in": "r²SCAN+rVV10", "starting_structure": "a calculated one from the Open Quantum Materials Database"}, "values": {"electron_mass_mₑ": 0.46, "electron_masses_by_direction_mₑ": {"along a": 0.29, "along c": 0.67, "along b": 0.68}, "electron_density_of_states_mass_mₑ": 1.3, "effective_density_of_conduction_states_at_300_K_per_cm3": 3.8e+19, "conduction_bottom_at": "near k = (0.5, 0.42, 0.5)", "distance_to_the_next_conduction_band_eV": 0.0, "hole_mass_mₑ": 1.8, "hole_masses_by_direction_mₑ": {"along a": 1.5, "along b": 1.7, "along c": 2.4}, "hole_density_of_states_mass_mₑ": 2.8, "effective_density_of_valence_states_at_300_K_per_cm3": 1.2e+20, "valence_top_at": "zone-boundary point k = (0, 0, 0.5)", "distance_to_the_next_valence_band_eV": 0.0}, "ground_state": {"method": "r²SCAN+rVV10", "program": "dft", "energy_above_hull_meV_per_atom": 26, "magnetic_order": "none"}, "notes_on_the_results": {"notes": ["Two bands meet at the conduction bottom.", "Two bands meet at the valence top.", "The remaining notes are on the crystal's structure and ground state.", "Learned potentials relaxed some other structures of this formula and put them higher, and DFT didn't calculate them, so one may still be lower."]}, "run_times": {"this_property": ["r²SCAN+rVV10 single point with band energies, 6 runs (16 atoms, 64 k-points): from 15 s (bands at 36 k-points) to 39 s (bands at 258 k-points) on 16 vCPUs (AMD EPYC), summing to 3.0 min.", "r²SCAN+rVV10 single point with band energies (16 atoms, 64 k-points, bands at 1 k-point): 31 s on 4 vCPUs (AMD EPYC).", "BoltzTraP2, band interpolation and Boltzmann transport (16 atoms, 11 bands, 700 irreducible k-points): 13 s on 4 vCPUs (AMD EPYC).", "Together these used 52 vCPU-minutes."]}}